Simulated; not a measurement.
{"formula": "Rb2TeBr6", "space_group": "Fm-3m", "property": "the gap in a hybrid made for molecules, with unscreened exchange at long range", "method": {"name": "a long-range corrected hybrid, starting from the crystal as relaxed in r²SCAN+rVV10", "program": "dft", "settings": {"hybrid": "CAM-B3LYP"}, "run_in": "CAM-B3LYP", "as_run": ["The DFT code calculated the crystal as relaxed in r²SCAN+rVV10, with no atom moved, in CAM-B3LYP, which has 19% exact exchange at short range and 65% at long range, with parameters fitted to molecules."], "in_general": "CAM-B3LYP (Yanai et al., 2004) and LC-ωPBE (Vydrov and Scuseria, 2006) lack a crystal's screening. Spin–orbit coupling and zero-point motion are left out. Allowing for those, in our tests CAM-B3LYP's gaps were 1 to 3 eV too wide in semiconductors and main-group oxides, and LC-ωPBE's 4 to 5, reaching 5 and 7 with partly filled d shells. CAM-B3LYP was within about 1 eV in alkali halides and alkaline-earth fluorides. The DFT code gives the levels and the moments. Our own scripts find the band edges, taking levels between the k-mesh's points from a like hybrid of shorter range."}, "notes": ["The DFT code calculated the crystal as relaxed in r²SCAN+rVV10, with no atom moved, in CAM-B3LYP, which has 19% exact exchange at short range and 65% at long range, with parameters fitted to molecules."], "values": {"band_gap_by_CAM-B3LYP_in_eV": 4.79}, "structure": {"cell": {"a": 10.701}, "sites": [["Rb", "8c", 0.25, 0.25, 0.25], ["Te", "4a", 0, 0, 0], ["Br", "24e", 0.2528, 0, 0]], "relaxed_in": "r²SCAN+rVV10", "starting_structure": "a calculated one from the Materials Project"}, "notes_on_the_results": {"notes": ["Band gap (CAM-B3LYP): 4.79 eV, indirect, from W to L. The least direct gap is 5.18 eV, at L. r²SCAN+rVV10's own gap is 2.01 eV, and its least direct gap is 2.33 eV."]}, "run_times": {"this_calculation": ["CAM-B3LYP single point (9 atoms, 3×3×3 k-mesh): 10 s on 16 vCPUs (AMD EPYC).", "The DFT code, double-range-separated hybrid single point with band energies (9 atoms, 3×3×3 k-mesh, bands at 3 k-points): 18 s on 16 vCPUs (AMD EPYC).", "Together these used 7.5 vCPU-minutes."]}}